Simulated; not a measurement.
{"formula": "PbWO3(SeO3)", "space_group": "P-1", "property": "Bader charges", "method": {"name": "r²SCAN, with Bader's analysis of the density", "program": "our DFT code", "known_error": "In our tests on over 100 crystals, our DFT code's and VASP's mean charges of an element differed by 0.01 e in the median, and by about 0.3 e at most, in perchlorates, where our DFT code's match a calculation with all the electrons."}, "notes": ["Sites are numbered by element in the order of the structure's list, and are given only where an element's atoms differ by 0.05 e or more.", "A Bader charge is not an oxidation state: in a salt it's usually smaller, and in an alloy it also counts how the atoms share the space.", "Our own script averages the atoms' charges, and gives any maximum of the density on a bond between two like atoms of a non-metal or metalloid to those atoms.", "The values leave out spin–orbit coupling.", "The remaining notes are on the crystal's structure and ground state.", "The gap in r²SCAN is typically 20 to 30% too narrow, by our tests.", "With spin–orbit coupling a gap in r²SCAN is usually too narrow, so it needn't be nearer the real one than the gap without."], "caution": "The crystal's structure or ground state is in some doubt; see the notes after the results.", "values": {"mean_charges_e": {"Pb": 1.55, "W": 3.08, "Se": 2.1, "O": -1.12}, "charges_of_unlike_sites_e": {"Pb1": 1.58, "Pb2": 1.51, "O1": -1.18, "O2": -1.18, "O3": -1.15, "O4": -1.16, "O5": -1.18, "O6": -1.18, "O7": -0.98, "O8": -1.19, "O9": -0.96, "O10": -1.19, "O11": -1.08, "O12": -1.02}, "mean_basin_volumes_Å3": {"Pb": 21.0, "W": 9.3, "Se": 15.2, "O": 14.5}}, "structure": {"cell": {"a": 6.908, "b": 7.243, "c": 10.977, "alpha": 80.39, "beta": 79.71, "gamma": 90.06}, "sites": [["Pb", "2i", 0.1748, 0.2087, 0.1505], ["Pb", "2i", 0.2547, 0.3608, 0.4852], ["W", "2i", 0.3303, 0.0475, 0.7979], ["W", "2i", 0.3319, 0.5451, 0.8006], ["Se", "2i", 0.1143, 0.6915, 0.2189], ["Se", "2i", 0.2092, 0.8579, 0.534], ["O", "2i", 0.0174, 0.1103, 0.8047], ["O", "2i", 0.0242, 0.4784, 0.8207], ["O", "2i", 0.0302, 0.1752, 0.3938], ["O", "2i", 0.0685, 0.6314, 0.3788], ["O", "2i", 0.2344, 0.7886, 0.8221], ["O", "2i", 0.2934, 0.0305, 0.6056], ["O", "2i", 0.2994, 0.059, 0.9567], ["O", "2i", 0.3121, 0.6571, 0.6006], ["O", "2i", 0.3223, 0.4532, 0.9573], ["O", "2i", 0.3565, 0.3139, 0.732], ["O", "2i", 0.4134, 0.3891, 0.2455], ["O", "2i", 0.4182, 0.9964, 0.2383]], "relaxed_in": "r²SCAN", "starting_structure": "a calculated one from the Materials Cloud three-dimensional crystals database, as copied in the data set Massive Atomic Diversity"}, "ground_state": {"method": "r²SCAN", "program": "our DFT code", "energy_above_hull_meV_per_atom": 0, "magnetic_order": "none"}, "notes_on_the_results": {"notes": ["The remaining notes are on the crystal's structure and ground state.", "The ground state's band edges weren't searched for again with spin–orbit coupling, so its gap with that may be too wide."]}, "run_times": {"this_property": ["Our DFT code, r²SCAN single point with Bader charges (36 atoms, 80 k-points): 43 s on 16 vCPUs (AMD EPYC)."]}}